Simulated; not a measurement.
{"formula": "Li7(NH)3(NH2)", "space_group": "Pna2_1", "property": "electric field gradients and quadrupole couplings", "method": {"name": "r²SCAN", "program": "dft", "known_error": "In our tests on 74 crystals, 83 quadrupole couplings of various elements lay typically 10% from the measured ones, and within 25% four times in five, though small ones can be far off."}, "notes": ["The gradients are for atoms at rest. Vzz is the tensor's principal value of largest size. A coupling is the size of eQVzz/h, for the isotope's tabulated quadrupole moment Q (Stone, IAEA, INDC(NDS)-0833, 2021). A site's number counts its element's sites in the structure's order.", "Our tests had no ²H, and no ¹⁴N in a molecule. Where water or a CH₃, NH₃ or NH₄ group turns, a measured coupling is an average, and can be far smaller.", "The remaining notes are on the crystal's structure and ground state.", "The gap in r²SCAN is typically 20 to 30% too narrow, by our tests."], "caution": "Some of these results are doubtful; see the notes after them.", "structure": {"cell": {"a": 7.003, "b": 10.315, "c": 7.087}, "sites": [["Li", "4a", -0.0058, 0.1186, 0], ["Li", "4a", -0.0034, 0.8948, 0.0691], ["Li", "4a", 0.0162, 0.6282, 0.5228], ["Li", "4a", 0.1931, 0.9098, 0.7795], ["Li", "4a", 0.2239, 0.0909, 0.2843], ["Li", "4a", 0.2393, 0.3625, 0.7968], ["Li", "4a", 0.247, 0.6362, 0.2909], ["N", "4a", -0.0054, 0.7667, 0.7632], ["N", "4a", 0.0036, 0.7575, 0.29], ["N", "4a", 0.2418, 0.9894, 0.5293], ["N", "4a", 0.232, 0.0102, 0.0256], ["H", "4a", -0.0028, 0.2935, 0.6653], ["H", "4a", 0.0009, 0.707, 0.8777], ["H", "4a", 0.1308, 0.2608, 0.2003], ["H", "4a", 0.1367, 0.5435, 0.0481], ["H", "4a", 0.1551, 0.4465, 0.5287]], "relaxed_in": "r²SCAN", "starting_structure": "a calculated one from the Materials Project"}, "values": {"sites": {"Li1": {"Vzz_1e21_V_per_m2": 0.181, "asymmetry": 0.28, "isotope": "7Li", "quadrupole_coupling_size_MHz": 0.175, "highest_NQR_line_MHz": 0.089}, "Li2": {"Vzz_1e21_V_per_m2": 0.33, "asymmetry": 0.22, "isotope": "7Li", "quadrupole_coupling_size_MHz": 0.321, "highest_NQR_line_MHz": 0.162}, "Li3": {"Vzz_1e21_V_per_m2": 0.158, "asymmetry": 0.75, "isotope": "7Li", "quadrupole_coupling_size_MHz": 0.153, "highest_NQR_line_MHz": 0.083}, "Li4": {"Vzz_1e21_V_per_m2": 0.44, "asymmetry": 0.53, "isotope": "7Li", "quadrupole_coupling_size_MHz": 0.427, "highest_NQR_line_MHz": 0.223}, "Li5": {"Vzz_1e21_V_per_m2": -0.36, "asymmetry": 0.84, "isotope": "7Li", "quadrupole_coupling_size_MHz": 0.353, "highest_NQR_line_MHz": 0.196}, "Li6": {"Vzz_1e21_V_per_m2": 0.21, "asymmetry": 0.29, "isotope": "7Li", "quadrupole_coupling_size_MHz": 0.206, "highest_NQR_line_MHz": 0.104}, "Li7": {"Vzz_1e21_V_per_m2": 0.179, "asymmetry": 0.28, "isotope": "7Li", "quadrupole_coupling_size_MHz": 0.173, "highest_NQR_line_MHz": 0.088}, "N1": {"Vzz_1e21_V_per_m2": -7.42, "asymmetry": 0.84, "Vzz_axis": "at 89° to the line to its nearest atom, an H", "isotope": "14N", "quadrupole_coupling_size_MHz": 3.67, "highest_NQR_line_MHz": 3.52}, "N2": {"Vzz_1e21_V_per_m2": 7.07, "asymmetry": 0.07, "Vzz_axis": "towards a neighbouring H", "isotope": "14N", "quadrupole_coupling_size_MHz": 3.49, "highest_NQR_line_MHz": 2.69}, "N3": {"Vzz_1e21_V_per_m2": 6.55, "asymmetry": 0.16, "Vzz_axis": "towards a neighbouring H", "isotope": "14N", "quadrupole_coupling_size_MHz": 3.24, "highest_NQR_line_MHz": 2.55}, "N4": {"Vzz_1e21_V_per_m2": 6.79, "asymmetry": 0.04, "Vzz_axis": "towards a neighbouring H", "isotope": "14N", "quadrupole_coupling_size_MHz": 3.36, "highest_NQR_line_MHz": 2.55}, "H1": {"Vzz_1e21_V_per_m2": 3.84, "asymmetry": 0.01, "isotope": "2H", "quadrupole_coupling_size_MHz": 0.266, "highest_NQR_line_MHz": 0.2}, "H2": {"Vzz_1e21_V_per_m2": 3.8, "asymmetry": 0.12, "isotope": "2H", "quadrupole_coupling_size_MHz": 0.263, "highest_NQR_line_MHz": 0.205}, "H3": {"Vzz_1e21_V_per_m2": 3.51, "asymmetry": 0.1, "isotope": "2H", "quadrupole_coupling_size_MHz": 0.243, "highest_NQR_line_MHz": 0.188}, "H4": {"Vzz_1e21_V_per_m2": 3.87, "asymmetry": 0.02, "isotope": "2H", "quadrupole_coupling_size_MHz": 0.268, "highest_NQR_line_MHz": 0.202}, "H5": {"Vzz_1e21_V_per_m2": 3.86, "asymmetry": 0.0, "isotope": "2H", "quadrupole_coupling_size_MHz": 0.266, "highest_NQR_line_MHz": 0.2}}}, "ground_state": {"method": "r²SCAN", "program": "dft", "energy_above_hull_meV_per_atom": 6, "magnetic_order": "none"}, "notes_on_the_results": {"notes": ["By Löwdin's projections, N1's p orbital along the axis of Vzz holds 1.83 electrons, and the two across it 1.40 each on average; N2's p orbital along the axis of Vzz holds 1.33 electrons, and the two across it 1.76 each on average; N4's p orbital along the axis of Vzz holds 1.34 electrons, and the two across it 1.76 each on average. These counts move charge from anions to cations, so they compare only between sites with like neighbours, and to about 0.03 electron. In our tests such counts followed large changes of a gradient, but not always those of about 10%.", "Where the asymmetry is near 1, Vzz's sign and axis say little."]}, "run_times": {"this_property": ["r²SCAN single point with electric field gradients (64 atoms, 72 k-points): 23 s on 16 vCPUs (Intel Xeon).", "r²SCAN single point (64 atoms, 72 k-points): 44 s on 16 vCPUs (Intel Xeon).", "Together these used 18 vCPU-minutes."]}}